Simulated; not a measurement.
{"formula": "SrMg2WN4", "space_group": "Pmn2_1", "property": "effective masses", "method": {"name": "r²SCAN without spin–orbit coupling or phonons, as the bare bands' conductivity masses, averaged over each edge's carriers at 300 K", "program": "The DFT code and BoltzTraP2 26.3.1", "known_error": "In our tests against HSE06 with spin–orbit coupling, r²SCAN's mean masses were 8% off for the electrons of 12 semiconductors and 13% off for the holes of nine, which were mostly too light."}, "notes": ["A carrier's mass is the harmonic mean over directions.", "The distance to the next band is the least at one k-point, among the states within 0.1 eV of the edge.", "Coordinates of k are in the reciprocal axes of the conventional cell.", "The remaining notes are on the crystal's structure and ground state.", "The gap in r²SCAN is typically 20 to 30% too narrow, by our tests."], "values": {"electron_mass_mₑ": 0.94, "electron_masses_by_direction_mₑ": {"along a": 0.82, "along c": 0.92, "along b": 1.2}, "electron_density_of_states_mass_mₑ": 0.99, "effective_density_of_conduction_states_at_300_K_per_cm3": 2.5e+19, "conduction_bottom_at": "Γ", "distance_to_the_next_conduction_band_eV": 0.49, "hole_mass_mₑ": 2.0, "hole_masses_by_direction_mₑ": {"along a": 1.0, "along b": 3.5, "along c": 3.7}, "hole_density_of_states_mass_mₑ": 3.7, "effective_density_of_valence_states_at_300_K_per_cm3": 1.8e+20, "valence_top_at": "near k = (0, 0.5, 0.31)", "distance_to_the_next_valence_band_eV": 0.0}, "structure": {"cell": {"a": 7.481, "b": 5.738, "c": 5.477}, "sites": [["Sr", "2a", 0, 0.1852, 0], ["Mg", "4b", 0.2472, 0.3285, 0.4843], ["W", "2a", 0, 0.804, 0.477], ["N", "2a", 0, 0.1317, 0.5234], ["N", "2a", 0, 0.7573, 0.139], ["N", "4b", 0.2014, 0.6643, 0.6108]], "relaxed_in": "r²SCAN", "starting_structure": "a calculated one from the Alexandria database"}, "ground_state": {"method": "r²SCAN", "program": "dft", "energy_above_hull_meV_per_atom": 23, "magnetic_order": "none"}, "run_times": {"this_property": ["r²SCAN single point with band energies, 3 runs (16 atoms, 36 k-points): from 15 s (bands at 1 k-point) to 17 s (bands at 54 k-points) on 4 vCPUs (AMD EPYC), summing to 48 s.", "r²SCAN single point with band energies, 4 runs (16 atoms, 36 k-points): from 17 s (bands at 281 k-points) to 21 s (bands at 320 k-points) on 16 vCPUs (AMD EPYC), summing to 74 s.", "BoltzTraP2, band interpolation and Boltzmann transport (16 atoms, 6 bands, 558 irreducible k-points): 20 s on 4 vCPUs (AMD EPYC).", "Together these used 24 vCPU-minutes."]}}